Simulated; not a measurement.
{"formula": "Os", "space_group": "P6_3/mmc", "property": "relaxed structure and ground state", "method": {"name": "SCAN", "program": "VASP 6.6.1", "in_general": "The crystal is relaxed with density functional theory in VASP, a plane-wave PAW code, using SCAN, a meta-GGA functional, with spin. DFT starts from a learned potential's guess (PET-MAD or PET-OMat) where that lies near the starting structure, and from the starting structure too where the guess goes far. A few collinear magnetic orders are tried wherever a moment survives, and the relaxation keeps the starting symmetry unless such an order lowers it. All this is at 0 K, for perfectly ordered crystals, without zero-point energy, spin–orbit coupling, a Hubbard U or long-range dispersion forces. VASP gives the energies, forces and stresses, and our own optimiser moves the atoms and the cell, with the stress corrected for the finite cutoff."}, "structure": {"cell": {"a": 2.717, "c": 4.279}, "sites": [["Os", "2c", "1/3", "2/3", 0.25]], "relaxed_in": "SCAN", "starting_structure": "a measured one from the Crystallography Open Database", "before_relaxation": {"space_group": "P6_3/mmc", "cell": {"a": 2.734, "c": 4.32}, "sites": [["Os", "2c", "1/3", "2/3", 0.25]]}}, "values": {"volume_Å3_per_atom": 13.68, "density_g_per_cm3": 23.09, "formation_energy_eV_per_atom": 0.0, "band_gap_eV": 0.0, "magnetic_order": "none"}, "measured": ["Measured at an unlisted temperature: a = 2.734 Å and c = 4.320 Å (Zapiski Vserossijskogo Mineralogicheskogo Obshchestva 127, 41, 1998; COD 9017843). The relaxed volume is 2.2% smaller."], "notes_on_the_results": {"notes": ["Relaxed Os: space group P6_3/mmc, 2 atoms in the primitive cell, 13.68 Å³ per atom, 23.09 g/cm³", "Neighbours: Os has 12 Os (6 at 2.65 and 6 at 2.72 Å) [anticuboctahedron].", "Formation energy: 0.000 eV per atom, from hcp Os (space group P6_3/mmc).", "Magnetism: no moments. No lower state came from starting with parallel spins.", "Band gap (SCAN): none, so it is a metal. The density of states at the Fermi level, averaged over about 0.1 eV, is 0.52 per eV per atom."]}, "run_times": {"this_calculation": ["VASP, SCAN single point, 3 runs (2 atoms, light settings): from 18 s (1,764 k-points) to 46 s (1,764 k-points, spin-polarised) on 4 vCPUs (Intel Xeon), summing to 90 s.", "The learned potential PET-OMat, finite-difference Hessian to precondition DFT's relaxation, 2 runs (2 atoms): 7 to 8 s each on 4 vCPUs.", "VASP, SCAN relaxation (2 atoms, 2,025 k-points, 3 steps): 57 s on 4 vCPUs (Intel Xeon).", "VASP, SCAN relaxation (2 atoms, 5,200 k-points, 2 steps): 55 s on 16 vCPUs (Intel Xeon).", "VASP, SCAN single point with band energies (2 atoms, 1,764 k-points, bands at 300 k-points): 53 s on 4 vCPUs (Intel Xeon).", "Together these used 29 vCPU-minutes."]}}